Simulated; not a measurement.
{"formula": "Nb6CoAl", "space_group": "Pm-3", "property": "magnetic ordering temperature, exchange couplings and magnons", "method": {"name": "r²SCAN linear response, with a classical Monte Carlo", "program": "The DFT code and UppASD 6.0.2"}, "notes": ["The spins are turned slightly, with all the electrons free to relax, and the energy is mapped on E = −Σ J e·e over pairs of unit vectors, so a positive J favours parallel spins.", "The model leaves out anisotropy, which can hold a collinear order against a small gain.", "The Curie–Weiss temperature is much rougher than an ordering temperature, and can have the wrong sign where couplings compete.", "A coupling's neighbours are the number of such pairs that an atom of its first site has, on average.", "The remaining notes are on the crystal's structure and ground state.", "r²SCAN puts the magnetic metals Cr, Fe and Co too low in energy beside many of their compounds, so one that has been made can seem unstable, most of all where that element is among its competing phases.", "r²SCAN can give a metal moments that are too large, or that the real one lacks, and can choose the wrong order."], "caution": "Some of these results are doubtful; see the notes after them.", "values": {"curie_temperature_K": null, "mean_field_temperature_K": null, "curie_weiss_temperature_K": 8.9, "model_keeps_the_order": false, "magnon_bandwidth_meV": null, "mean_spins_with_what_they_induce_μB": {"Co": 1.03}, "chief_couplings": [{"pair": "Co–Co", "distance_Å": 5.12, "neighbours": 6, "J_meV": 1.32}, {"pair": "Co–Co", "distance_Å": 7.25, "neighbours": 12, "J_meV": 0.2}, {"pair": "Co–Co", "distance_Å": 8.87, "neighbours": 8, "J_meV": 0.54}, {"pair": "Co–Co", "distance_Å": 10.25, "neighbours": 6, "J_meV": -1.42}, {"pair": "Co–Co", "distance_Å": 11.46, "neighbours": 24, "J_meV": -0.21}, {"pair": "Co–Co", "distance_Å": 12.55, "neighbours": 24, "J_meV": 0.11}]}, "structure": {"cell": {"a": 5.124}, "sites": [["Nb", "6f", 0.2441, 0, 0.5], ["Co", "1a", 0, 0, 0], ["Al", "1b", 0.5, 0.5, 0.5]], "relaxed_in": "r²SCAN", "starting_structure": "a calculated one from the Alexandria database"}, "ground_state": {"method": "r²SCAN", "program": "dft", "energy_above_hull_meV_per_atom": 58, "magnetic_order": "ferromagnetic"}, "notes_on_the_results": {"notes": ["In this calculation it is a metal.", "All of one atom's couplings add up to: Co +2.29 meV. The model fades them out between 12 and 24 Å, and each sum is of the faded ones, though the chief couplings are given whole. Couplings that aren't listed change these sums markedly.", "Cooled in UppASD, the model ends in a spiral with a period of about 15 Å, 4.6 meV per spin below this order. That gain is 80.1% of the cooled state's energy. In that state the Co–Co pairs at 10.25 Å that are parallel in this order have a mean cosine of −0.81, and the Co–Co pairs at 11.46 Å that are parallel in this order have a mean cosine of −0.25.", "In a classical Monte Carlo (UppASD) the cooled state orders at 29 K, against 42 K in mean field. Since that state isn't the collinear order that was calculated, neither of its temperatures is given as a value. Couplings from small turns may not hold so far from the calculated order, so they suggest only that turning some spins would lower it. Moments this small change their size as they turn, which the model leaves out, so the temperatures may be wrong by a factor of two or more.", "The response is on a k-mesh of 686 points, with a smearing of 0.1 eV.", "A metal's distant couplings converge slowly. In our test on 142 metals of up to 16 atoms, by the force theorem, a k-mesh 1.5 times as fine, with the couplings faded out by 36 Å, changed the mean-field temperature by a median 1%. It changed those stiffnesses and magnon speeds that we would give as values by a median 3%, and one in ten by over 14%, and it reversed the order's stability against small turns in 9 of the metals."]}, "run_times": {"this_property": ["r²SCAN single point (8 atoms, 108 k-points, spin-polarised, light settings): 6 s on 4 vCPUs (AMD EPYC).", "r²SCAN single point with exchange couplings (8 atoms, 686 k-points, spin-polarised): 10 min on 8 vCPUs (Intel Xeon).", "UppASD, classical Heisenberg Monte Carlo temperature scan with the model's ground state (1 spin and 218 couplings per cell, supercells of some thousands of spins): 3.2 min on 2 vCPUs (Intel Xeon).", "Together these used 87 vCPU-minutes."]}}